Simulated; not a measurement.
{"formula": "Ti5Mn4Ga", "space_group": "P4/mmm", "property": "magnetic ground state among collinear orders", "method": {"name": "r²SCAN", "program": "dft", "known_error": "On metals of V to Ni other than oxides and halides in our tests, it told rightly whether a magnet has a net moment or is an antiferromagnet in 82 of 96, made strong magnets' net moments 14% too large on average, and gave moments to 13 of 22 that have no magnetic order. Its competing phases and elements may have used any of our builds. Put on one zero, their energies agreed within 0.13 meV per atom in nine of ten, but about one magnetic run in fifty ended in another state."}, "notes": ["The moments are spins alone, and a site's is that within a sphere whose radius is about 0.4 of its atom's shortest bond.", "A label such as Ti1 counts that element's sites, in the structure's order.", "Moments that are too large can reverse the polarisation's sign, as they do in iron.", "In our tests r²SCAN made most magnetic metals' net moments too large, a few by over half. A weak moment can be several times too large, and even a large one may not be real."], "caution": "Some of these results are doubtful; see the notes after them.", "values": {"magnetic_order": "ferrimagnetic", "kind_of_order_is_decided_in_this_method": false, "net_moment_μB_per_formula_unit": 2.31, "magnetisation_T": 0.19, "site_moments_μB": {"Ti1": -0.92, "Ti2": -0.59, "Ti3": -0.19, "Mn1": 2.42, "Mn2": 0.49}, "spin_polarisation_at_fermi_level_percent": -56, "list_of_orders": [{"order": "the ground state's order (spins opposed in all of the Mn1–Ti1 pairs at 2.62 Å, none of the Mn1–Mn1 pairs at 2.99 Å, none at 3.04 Å and none at 12.15 Å)", "energy_meV_per_magnetic_atom": 0}, {"order": "spins opposed in all of the Mn1–Ti1 pairs at 2.62 Å, none of the Mn1–Mn1 pairs at 2.99 Å, none at 3.04 Å and all at 12.15 Å", "energy_meV_per_magnetic_atom": 2.4}, {"order": "spins opposed in all of the Mn1–Mn1 pairs at 2.99 Å, none at 3.04 Å and all at 12.15 Å (no moment on Ti)", "energy_meV_per_magnetic_atom": 102}]}, "structure": {"cell": {"a": 3.04, "c": 15.146}, "sites": [["Ti", "1a", 0, 0, 0], ["Ti", "2g", 0, 0, 0.2037], ["Ti", "2g", 0, 0, 0.3896], ["Mn", "2h", 0.5, 0.5, 0.0989], ["Mn", "2h", 0.5, 0.5, 0.3011], ["Ga", "1d", 0.5, 0.5, 0.5]], "relaxed_in": "r²SCAN", "starting_structure": "a calculated one from the Alexandria database"}, "ground_state": {"method": "r²SCAN", "program": "dft", "energy_above_hull_meV_per_atom": 9}, "notes_on_the_results": {"notes": ["By their coarse meshes of k-points, the list's energies can be several meV off.", "The polarisation is averaged over about 0.1 eV, and is negative since it favours the minority spin.", "The magnetic order is undecided, since the lowest states are too close to rank with confidence. One of them has opposed spins and no net moment, and the values are for another.", "This is the lowest state found from 38 collinear starts. The list's distances and energies, per magnetic atom, are from rougher runs with fewer k-points, on the structure relaxed from parallel spins. Some spins of a parallel start turned over by themselves, so there is no relaxed parallel state to compare with. The list leaves out further states, from +173 up. The atoms that count as magnetic here are half of the Mn."]}}